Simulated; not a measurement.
{"property": "how strain changes a hop's barrier", "host": "SiGe ordered as zinc blende", "formula": "SiGe", "defect": "an interstitial Zn", "symbol": "Zn_i", "method": "Plane-wave PAW DFT, in a supercell of 256 sites with one k-point away from Γ, Gaussian smearing of 0.01 eV and no symmetry, at 0 K and without vibrations, dispersion or spin–orbit coupling. The starts are the lowest form and the highest saddle of the lowest path for long-range travel that a search with elastic bands had found in r²SCAN, without strain and with an older build. r²SCAN relaxed the atoms to 0.005 eV/Å without strain, and to 0.01 at each strain of the series. The saddle, to twice those forces, came from a minimum-mode search that tested its curvature and order once but not its ends, and was mostly followed by relaxations across that mode and our own Newton steps along it. HSE06 and PBEsol each moved the atoms again, without strain. Each method has its own lattice and elastic constants, and its cutoff's middle is 450 eV in r²SCAN, 390 eV in HSE06 and 390 eV in PBEsol. Each relaxed cell was searched for lower electronic states. A strained one starts from the unstrained structure and magnetic order, so another form may come lower under strain. Dipoles come from the stress less the perfect supercell's, averaged over the defect's own symmetry.", "known_error": "This kind missed its check against measurements. The main methods missed five measured migration volumes, all small, by 93% of their mean size on average. Only one was in a host with a gap, germanium, where r²SCAN has the right sign but over twice the size. No saddle's anisotropy was checked. A migration volume can depend on the supercell's size, mostly in oxides and Ge. In r²SCAN a larger supercell changed 13 of 77 migration volumes by over 10% and 0.5 Å³, with a median of 19% among those. Ten of them were among the 32 in oxides, and two among the five in Ge.", "definitions": "Strain and stress are positive in tension. The conventional cell's a lies along x and its b in the plane of x and y, and tensors are listed as xx, yy, zz, yz, xz and xy. The elastic dipole is minus the formation energy's slope in the strain, with the atoms' chemical potentials fixed. The relaxation volume is that energy's slope in the pressure, where 1 Å³ is 6.24 meV/GPa. It's the crystal's change of volume at a fixed number of sites. An atom's listed neighbours are only its nearest, and may leave out bonds that are over about a tenth longer. The barrier is the saddle's energy over the lowest form's, which needn't lie beside it, and leaves out the defect's formation. The migration dipole is the saddle's less the mean over the lowest form's orientations, and a positive migration volume means that pressure raises the barrier. Under biaxial strain the crystal is a film on the named plane with a free face, and under uniaxial stress a bar along the named direction with free sides, both by linear elasticity. Slopes are for the printed orientation under each equivalent plane or direction. The series takes at each sign the one that lowers the energy most, as if the defect could turn, and does so for the form and the saddle separately, so it gives the easiest copy of this hop, which needn't be enough for long-range travel. The barrier's slopes hold only while a strain splits the lowest form's orientations by less than kT.", "notes": ["This charge needn't be the stable one at a given Fermi level."], "host_crystal": {"space_group": "F-43m", "a_b_c_Å": {"r²SCAN": [5.547, 5.547, 5.547], "HSE06": [5.551, 5.551, 5.551], "PBEsol": [5.54, 5.54, 5.54]}, "volume_per_atom_Å3": {"r²SCAN": 21.33, "HSE06": 21.38, "PBEsol": 21.25}, "bulk_modulus_GPa": {"r²SCAN": 84, "HSE06": 85, "PBEsol": 81}, "elastic_constants_in_r²SCAN_GPa": {"C11": 149, "C12": 52, "C44": 77}, "band_gap_eV": {"r²SCAN": 0.77, "HSE06": 1.1, "PBEsol": 0.46}, "gap_under_pressure_meV_per_GPa": {"r²SCAN": -17.5, "HSE06": -17.6, "PBEsol": -19.4}}, "lowest_form": {"charge": 0, "net_spin_μB": 0, "structure_in_r²SCAN": {"point_group_within_0.04_Å": "-43m", "in_words": "One Zn lies between the sites, with 4 Si at 2.47 Å and 6 Ge at 2.83 Å.", "nearest_atoms_Å": ["Zn 0.00 0.00 0.00", "Si -1.43 1.42 -1.42", "Si 1.42 -1.43 -1.42", "Si 1.42 1.42 1.43", "Si -1.43 -1.42 1.43", "Ge 0.00 -2.83 0.00", "Ge -2.83 0.00 0.00", "Ge 0.00 2.83 0.00", "Ge 2.83 0.00 0.00", "Ge 0.00 0.00 -2.83", "Ge 0.00 0.00 2.83"]}, "Bader_charges_and_volumes_in_r²SCAN": "Zn +0.13 e and 14.0 Å³; the perfect host's Ge -0.35 e and 23.4 Å³; the perfect host's Si +0.35 e and 19.2 Å³", "elastic_dipole_eV": {"r²SCAN": [7.0, 7.0, 7.0, 0.0, 0.0, 0.0], "HSE06": [7.4, 7.4, 7.4, 0.0, 0.0, 0.0], "PBEsol": [6.4, 6.4, 6.4, 0.0, 0.0, 0.0]}, "relaxation_volume_Å3": {"r²SCAN": 13.2, "HSE06": 13.9, "PBEsol": 12.7}}, "saddle": {"charge": 0, "net_spin_μB": 0, "structure_in_r²SCAN": {"point_group_within_0.04_Å": "3m", "in_words": "One Zn lies between the sites, with 3 Si at 2.41 to 2.42 Å and 3 Ge at 2.49 Å.", "nearest_atoms_Å": ["Zn 0.00 0.00 0.00", "Si -0.64 0.64 -2.24", "Si -0.64 -2.24 0.64", "Si 2.24 0.64 0.64", "Ge -2.16 -0.87 -0.87", "Ge 0.87 2.16 -0.87", "Ge 0.87 -0.87 2.16"]}, "Bader_charges_and_volumes_in_r²SCAN": "Zn +0.12 e and 14.7 Å³", "elastic_dipole_eV": {"r²SCAN": [8.2, 8.2, 8.2, -4.8, 4.8, 4.8], "HSE06": [8.6, 8.6, 8.6, -5.0, 5.0, 5.0], "PBEsol": [7.4, 7.4, 7.4, -4.6, 4.6, 4.6]}, "relaxation_volume_Å3": {"r²SCAN": 15.6, "HSE06": 16.1, "PBEsol": 14.7}}, "hop": {"largest_moves_between_its_ends": "Zn by (-1.4, 1.4, 1.4) Å", "barrier_eV": {"r²SCAN": 1.03, "HSE06": 1.09, "PBEsol": 0.98}, "migration_dipole_eV": {"r²SCAN": [1.3, 1.3, 1.3, -4.8, 4.8, 4.8], "HSE06": [1.2, 1.2, 1.2, -5.0, 5.0, 5.0], "PBEsol": [1.0, 1.0, 1.0, -4.6, 4.6, 4.6]}, "migration_volume_Å3": {"r²SCAN": 2.4, "HSE06": 2.2, "PBEsol": 2.0}, "slopes_of_the_barrier": {"meV_per_%_of_biaxial_strain": {"(0 0 1), (0 1 0), (1 0 0)": {"r²SCAN": -17, "HSE06": -15, "PBEsol": -13}}, "meV_per_%_of_strain_under_uniaxial_stress": {"[1 1 0], [0 1 -1], [1 0 1]": {"r²SCAN": -58, "HSE06": -59, "PBEsol": -54}, "[1 -1 0], [1 0 -1], [0 1 1]": {"r²SCAN": 42, "HSE06": 45, "PBEsol": 42}}}, "classical_rates_with_an_assumed_prefactor_of_1e13_per_s": {"at_400_°C": {"log10_of_hops_per_s": {"r²SCAN": 5.3, "HSE06": 4.9, "PBEsol": 5.7}, "factor_at_1_GPa_of_pressure": {"r²SCAN": 0.77, "HSE06": 0.79, "PBEsol": 0.8}, "range_of_the_methods_in_decades": 0.8}, "at_1000_°C": {"log10_of_hops_per_s": {"r²SCAN": 8.9, "HSE06": 8.7, "PBEsol": 9.1}, "factor_at_1_GPa_of_pressure": {"r²SCAN": 0.87, "HSE06": 0.88, "PBEsol": 0.89}, "range_of_the_methods_in_decades": 0.4}}}, "agreement_of_the_methods": "Each of the defect's volumes and slopes has 3 methods. Of the 6 that aren't close to zero, they agree on every sign, and their range is a median 9% of the largest size.", "series_in_r²SCAN": {"hydrostatic_pressure": {"volume_change_%": [-1.5, 0.0, 1.5], "pressure_GPa": [1.31, 0.0, -1.22], "lowest_form": {"change_in_formation_energy_meV": [106, 0, -103], "mean_distance_from_Zn_to_its_4_nearest_Si_Å": [2.459, 2.468, 2.476]}, "saddle": {"change_in_formation_energy_meV": [124, 0, -123], "mean_distance_from_Zn_to_its_3_nearest_Si_Å": [2.405, 2.414, 2.424]}, "barrier_eV": [1.048, 1.029, 1.009]}, "biaxial_strain_on_(0 0 1)_unless_another_is_named": {"strain_%": [-2.0, -1.0, 0.0, 1.0, 2.0], "stress_GPa": [-3.53, -1.7, 0.0, 1.59, 3.07], "volume_change_per_unit_strain": 1.3, "lowest_form": {"change_in_formation_energy_meV": [155, 84, 0, -97, -207], "mean_distance_from_Zn_to_its_4_nearest_Si_Å": [2.456, 2.461, 2.468, 2.476, 2.485]}, "saddle": {"change_in_formation_energy_meV": [158, 91, 0, -125, -283], "mean_distance_from_Zn_to_its_3_nearest_Si_Å": [2.402, 2.408, 2.414, 2.424, 2.436]}, "barrier_eV": [1.032, 1.037, 1.029, 1.001, 0.953]}, "uniaxial_stress_along_[1 1 0]_unless_another_is_named": {"strain_%": [-1.0, 0.0, 1.0], "stress_GPa": [-1.63, 0.0, 1.55], "volume_change_per_unit_strain": 0.63, "lowest_form": {"change_in_formation_energy_meV": [39, 0, -49], "mean_distance_from_Zn_to_its_4_nearest_Si_Å": [2.464, 2.468, 2.471]}, "saddle": {"direction": ["[1 -1 0]", null, "[1 1 0]"], "change_in_formation_energy_meV": [-1, 0, -118], "mean_distance_from_Zn_to_its_3_nearest_Si_Å": [2.413, 2.414, 2.421]}, "barrier_eV": [0.989, 1.029, 0.96]}}, "run_times": ["r²SCAN relaxation and search for lower states of the perfect supercell, in the DFT code (256 atoms): 131 s on 32 vCPUs (AMD EPYC).", "r²SCAN relaxation and search for lower states, in the DFT code (257 atoms): 216 s on 32 vCPUs (AMD EPYC).", "r²SCAN relaxations and searches for lower states under strain of the perfect supercell, in the DFT code, 4 runs (256 atoms): 213 to 426 s each on 32 vCPUs (AMD EPYC).", "r²SCAN relaxations and searches for lower states under strain, in the DFT code (257 atoms): 1,576 s on 32 vCPUs (AMD EPYC).", "r²SCAN saddle search and search for lower states, in the DFT code (257 atoms): 1,247 s on 32 vCPUs (AMD EPYC).", "r²SCAN saddle searches and searches for lower states under strain, in the DFT code (257 atoms): 3,117 s on 32 vCPUs (AMD EPYC).", "HSE06 relaxation and search for lower states of the perfect supercell, in the DFT code (256 atoms): 55 s on one H200.", "HSE06 relaxation and search for lower states, in the DFT code (257 atoms): 66 s on one H200.", "HSE06 saddle search and search for lower states, in the DFT code (257 atoms): 83 s on one H200.", "PBEsol relaxation and search for lower states of the perfect supercell, in the DFT code (256 atoms): 169 s on 16 vCPUs (AMD EPYC).", "PBEsol relaxation and search for lower states, in the DFT code (257 atoms): 262 s on 16 vCPUs (AMD EPYC).", "PBEsol saddle search and search for lower states, in the DFT code (257 atoms): 364 s on 16 vCPUs (AMD EPYC)."]}